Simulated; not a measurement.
{"formula": "Co5Si", "space_group": "Cmmm", "property": "relaxed structure and formation energy", "method": {"name": "r²SCAN", "program": "dft", "known_error": "On magnetic metals in our tests, it missed measured formation enthalpies by 0.08 eV per atom and volumes by 2% on average. Its competing phases and elements may have used any of our builds. Put on one zero, their energies agreed within 0.13 meV per atom in nine of ten, but about one magnetic run in fifty ended in another state."}, "notes": ["A learned potential took the relaxation's first steps, and DFT finished it. No distortion of lower symmetry was looked for, except any that an order of spins or orbitals brings, so the crystal may be unstable against one.", "The hull is built from a list of measured and predicted phases of these elements, in the same method. Most of those were relaxed by a learned potential and then loosely by DFT, which in a few left the potential's cell as it was.", "In our tests the cohesive energies of 22 transition metals missed by 0.4 eV per atom on average, and a compound carries its elements' errors in proportion.", "The states at the Fermi level are averaged over about 0.1 eV.", "A label such as Co1 counts that element's sites, in the structure's order.", "The formation energy is relative to ferromagnetic fcc Co (lower in r²SCAN than its usual form) and diamond Si.", "r²SCAN puts the magnetic metals Cr, Fe and Co too low in energy beside many of their compounds, so one that has been made can seem unstable, most of all where that element is among its competing phases. In our tests, the formation energies of CoSb, Co₂P, Zr₂Co, HfCo₂, FeGe, FeSi and Cr₃Si lay about 0.1 to 0.2 eV per atom above measured ones, but those of Pt's alloys with Cr or Fe (CrPt₃, FePt, FePt₃ and Fe₃Pt) lay about as far below.", "r²SCAN can give a metal moments that are too large, or that the real one lacks, and can choose the wrong order."], "caution": "Some of these results are doubtful; see the notes after them.", "values": {"formation_energy_eV_per_atom": -0.138, "energy_above_hull_meV_per_atom": 23, "cohesive_energy_eV_per_atom": 4.85, "band_gap_eV": 0.0, "states_at_fermi_level_per_eV_per_atom": 0.7, "unenhanced_sommerfeld_coefficient_mJ_per_K2_per_mol_of_atoms": 1.65, "density_g_per_cm3": 8.23, "volume_Å3_per_atom": 10.85, "magnetic_order": "ferromagnetic", "kind_of_order_is_decided_in_this_method": true, "net_moment_μB_per_formula_unit": 8.49, "dimensions_of_bonding": 3, "is_polar": false, "nearest_neighbours_Å": {"Co–Si": 2.37, "Co–Co": 2.38}, "neighbours": {"Co1": "4 Si at 2.41 Å and 10 Co (4 at 2.44, 4 at 2.75 and 2 at 2.79 Å)", "Co2": "12 Co (8 at 2.38 to 2.44 and 4 at 2.79 to 2.81 Å) and 2 Si at 2.81 Å", "Co3": "2 Si at 2.37 Å and 12 Co at 2.41 to 2.81 Å", "Si": "12 Co (4 at 2.37, 4 at 2.41 and 4 at 2.81 Å) and 2 Si at 2.79 Å"}, "lowest_mixture_of_other_formulas": [{"formula": "Co3Si", "space_group": "Fm-3m", "share_of_atoms": 0.667, "formation_energy_eV_per_atom": -0.24, "structure_is_by_analogy": true}, {"formula": "Co", "share_of_atoms": 0.333}], "energy_above_that_mixture_meV_per_atom": 23}, "structure": {"cell": {"a": 2.793, "b": 11.865, "c": 3.928}, "sites": [["Co", "2a", 0, 0, 0], ["Co", "4i", 0, 0.3311, 0], ["Co", "4j", 0, 0.1619, 0.5], ["Si", "2c", 0.5, 0, 0.5]], "relaxed_in": "r²SCAN", "before_relaxation": {"source": "a calculated one from the Alexandria database", "space_group": "Amm2", "cell": {"a": 3.977, "b": 2.554, "c": 12.763}, "sites": [["Co", "2a", 0, 0, 0], ["Co", "2a", 0, 0, 0.3323], ["Co", "2a", 0, 0, 0.6665], ["Co", "2b", 0.5, 0, 0.1142], ["Co", "2b", 0.5, 0, 0.4485], ["Si", "2b", 0.5, 0, 0.7839]]}}, "notes_on_the_results": {"notes": ["The crystal's relaxation moved far from the starting structure.", "The crystal's relaxation began in space group Amm2 with 6 atoms in the primitive cell, and ended within 0.03 Å of the higher symmetry of space group Cmmm.", "Another structure of this formula, one from Alexandria in space group Pmmn, lies 50 meV per atom above the crystal."]}, "run_times": {"relaxation_and_ground_state": ["The learned potential PET-OMat, first guess at the structure, which DFT may not use (6 atoms): 7 s on 4 vCPUs (AMD EPYC).", "r²SCAN single point, 25 runs: from 9 s (6 atoms, 560 k-points, light settings) to 71 s (12 atoms, 280 k-points, spin-polarised, light settings) on 4 vCPUs (AMD EPYC), summing to 10 min.", "r²SCAN single point, 13 runs (spin-polarised): from 7 s (12 atoms, 270 k-points, light settings) to 36 s (12 atoms, 378 k-points, light settings) on 16 vCPUs (AMD EPYC), summing to 3.1 min.", "r²SCAN relaxation, 7 runs (spin-polarised): from 12 s (6 atoms, 560 k-points, 6 steps) to 62 s (12 atoms, 294 k-points, 8 steps) on 16 vCPUs (AMD EPYC), summing to 3.6 min.", "r²SCAN single point with band energies (6 atoms, 1,512 k-points, bands at 561 k-points, spin-polarised): 13 s on 16 vCPUs (AMD EPYC).", "Together these used 2.5 vCPU-hours."]}}